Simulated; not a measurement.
{"formula": "Mg4Se3S", "space_group": "Pmn2_1", "property": "surface energy and band edges", "of": {"face": "(0 1 0)", "termination": "Mg2Se2, with Mg2SeS at 1.20 Å beneath it as cut"}, "method": {"name": "r²SCAN+rVV10 on a slab, with HSE06 for the band edges that are marked so", "program": "dft", "known_error": "In our tests on ten faces, ionisation energies were on average 0.4 eV off in HSE06 and 0.8 in r²SCAN, and up to 1.1 and 1.7 too low (MgO), and seven faces' affinities 0.3 and 0.4 eV off on average, and up to 0.9 and 1.2; the surface energy is untested."}, "notes": ["The band edges are the crystal's own, and leave out the face's states in the gap.", "The cut breaks 7.2 Mg–Se (2.56 Å) bonds per nm², for the two new faces together.", "The slab is bare and stoichiometric. A learned potential (PET-OMat) chose its cut and starting positions, from which r²SCAN+rVV10 relaxed it, with its middle held. A reconstruction may have been missed.", "The remaining notes are on the crystal's structure and ground state.", "The gap in r²SCAN+rVV10 is typically 20 to 30% too narrow, by our tests."], "caution": "The crystal's structure or ground state is in some doubt; see the notes after the results.", "values": {"surface_energy_J_per_m2": 0.62, "ionisation_energy_eV": 6.66, "electron_affinity_eV": 3.17, "ionisation_energy_hse06_eV": 6.97, "electron_affinity_hse06_eV": 3.11, "gap_at_face_eV": 3.13, "filled_surface_states_above_valence_top_eV": 0.36, "tensile_surface_stress_averaged_over_directions_N_per_m": 0.1, "outer_atoms_move_out_from_slab_middle_A": {"Mg": -0.47, "Se": 0.16}}, "structure": {"cell": {"a": 8.323, "b": 7.207, "c": 6.699}, "sites": [["Mg", "2a", 0, 0.1541, 0], ["Mg", "2a", 0, 0.8302, 0.4823], ["Mg", "4b", 0.2429, 0.6712, 0.0006], ["Se", "2a", 0, 0.163, 0.6161], ["Se", "4b", 0.2492, 0.3322, 0.1167], ["S", "2a", 0, 0.8316, 0.1162]], "relaxed_in": "r²SCAN+rVV10", "starting_structure": "a calculated one from the Alexandria database", "slab": {"atoms": 48, "thickness_A": 21.6, "surface_cell": {"a": 6.7, "b": 8.32, "gamma": 90.0}}}, "ground_state": {"method": "r²SCAN+rVV10", "program": "dft", "energy_above_hull_meV_per_atom": 29, "magnetic_order": "none"}, "notes_on_the_results": {"notes": ["Another cut of this face gives 0.64 J/m².", "The remaining notes are on the crystal's structure and ground state.", "Learned potentials relaxed some other structures of this formula and put them higher, and DFT didn't calculate them, so one may still be lower."]}, "run_times": {"this_property": ["The learned potential PET-OMat, first guess at the structure, which DFT may not use (16 atoms): 7 s on 4 vCPUs (Intel Xeon).", "The learned potential PET-OMat, screening and relaxations of candidate slabs, 3 runs (at most 128 atoms): from 46 s (1 face) to 4.5 min (13 faces) on 16 vCPUs, summing to 6.6 min.", "r²SCAN+rVV10 relaxation in a fixed cell, 10 runs (cell with vacuum): from 14 s (32 atoms, 6 k-points, 6 steps) to 1.9 min (48 atoms, 6 k-points, 4 steps) on 16 vCPUs, summing to 7.7 min.", "r²SCAN+rVV10 single point, 9 runs: from 27 s (16 atoms, 3×3×3 k-mesh) to 79 s (32 atoms, 9 k-points, cell with vacuum) on 4 vCPUs (Intel Xeon), summing to 6.7 min.", "r²SCAN+rVV10 single point, 10 runs (cell with vacuum): from 9 s (32 atoms, 9 k-points) to 51 s (48 atoms, 6 k-points) on 16 vCPUs, summing to 4.2 min.", "r²SCAN+rVV10 single point with band energies, 5 runs (48 atoms, cell with vacuum): from 32 s (9 k-points, bands at 16 k-points) to 1.8 min (6 k-points, bands at 14 k-points) on 16 vCPUs, summing to 6.9 min.", "r²SCAN+rVV10 single point with band energies (16 atoms, 3×3×3 k-mesh, bands at 1 k-point): 31 s on 4 vCPUs (Intel Xeon).", "HSE06 single point, 6 runs: from 28 s (16 atoms, 3×3×3 k-mesh) to 2.0 min (32 atoms, 4 k-points, cell with vacuum) on 16 vCPUs, summing to 5.9 min.", "Together these used 8.9 vCPU-hours.", "These runs were for 5 cuts of its faces together."]}}